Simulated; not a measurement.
{"formula": "Si64F", "space_group": "P-43m", "property": "orbital make-up of the electronic states", "method": {"name": "r²SCAN, with Löwdin's projections of the states", "program": "our DFT code", "known_error": "In our tests on 61 crystals, our DFT code and VASP agreed within 0.05 eV on a centre and 1 point on a share nine times in ten, but another choice of orbitals often changes a share by 10 to 60% of itself, and typically moves a centre by 0.1 eV, or by 0.3 for an early metal's d and 0.7 for a metal's p."}, "notes": ["Our DFT code projects the states on free atoms' orbitals, made orthogonal by Löwdin's method, and our own script averages over energy, so counts and shares are approximate.", "A shell's centre is the mean energy of the middle 80% of its filled states, over all its element's atoms, and its marks are the means around their 10% and 90% points. Its count includes its share of the bonds, so a formally empty shell has one too.", "What a shell has below the lowest energy that is counted, as in the 2s bands of N, O and F, is left out, so its count can be short.", "Energies are from the Fermi level, and states are counted down to −12 eV. A shell may have gaps between its marks, so its centre is a mean and needn't be a level. Weight in a distant band can pull a mark far out, and the centre too.", "Densities of states are of both spins, and are converged to about 5%, except beside narrow peaks and in dips. Those at the Fermi level are averaged over about 0.1 eV, so beside a steep edge they take in its tail.", "The rest of the states lies in shells that aren't named, such as most elements' outer s, or in no orbital, as between the atoms."], "structure": {"cell": {"a": 10.904}, "sites": [["Si", "4e", 0.1237, 0.1237, 0.1237], ["Si", "4e", 0.2492, 0.2492, 0.2492], ["Si", "4e", 0.6252, 0.6252, 0.6252], ["Si", "4e", 0.7504, 0.7504, 0.7504], ["Si", "6f", 0.2532, 0, 0], ["Si", "6g", 0.2497, 0.5, 0.5], ["Si", "12h", 0.2509, 0.5, 0], ["Si", "12i", 0.1251, 0.1251, 0.6236], ["Si", "12i", 0.3748, 0.3748, 0.1256], ["F", "1a", 0, 0, 0]], "relaxed_in": "r²SCAN", "starting_structure": "a calculated one from the Open Quantum Materials Database"}, "values": {"filled_shells": {"Si 3p": {"electrons_per_atom": 2.8, "centre_eV": -3.37, "lower_mark_eV": -8.2, "upper_mark_eV": -1.0}, "F 2p": {"electrons_per_atom": 5.6, "centre_eV": -4.61, "lower_mark_eV": -7.6, "upper_mark_eV": -1.3}}, "states_at_the_fermi_level_per_eV_per_atom": 0.1, "mean_states_per_eV_per_atom_in_ranges_from_the_fermi_level": {"−1.5 to 0 eV": 0.39, "−0.3 to 0 eV": 0.17, "0 to 0.3 eV": 0.052, "0 to 1.5 eV": 0.036}, "shares_at_the_fermi_level_percent": {"Si 3p": 96, "the rest": 4}, "states_at_the_fermi_level_per_eV_per_atom_of_its_element": {"Si 3p": 0.099, "F 2p": 0.021}}, "ground_state": {"method": "r²SCAN", "program": "our DFT code", "energy_above_hull_meV_per_atom": 49, "magnetic_order": "none"}, "notes_on_the_results": {"notes": ["Within 1.5 eV of the Fermi level the density of states, per eV and atom and averaged over about 0.1 eV, is highest (0.60) at −1.45 eV. Unaveraged, it is under 0.002, as in a gap or a very light band, from about +0.27 to +1.07 eV.", "The remaining notes are on the crystal's structure and ground state.", "The ground state's Fermi level lies about 0.3 eV below a gap of about 0.8 eV, with 1 hole between them for every 65 atoms."]}, "run_times": {"this_property": ["Our DFT code, r²SCAN single point with density of states (65 atoms, 4×4×4 k-mesh, 6×6×6 k-mesh for the density of states): 3.4 min on 16 vCPUs (Intel Xeon)."]}}